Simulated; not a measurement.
{"formula": "Cs3Ca2Br4Cl3", "space_group": "Immm", "property": "electric field gradients and quadrupole couplings", "method": {"name": "r²SCAN+rVV10", "program": "dft", "known_error": "In our tests on 74 crystals, 83 quadrupole couplings of various elements lay typically 10% from the measured ones, and within 25% four times in five, though small ones can be far off."}, "notes": ["The gradients are for atoms at rest. Vzz is the tensor's principal value of largest size. A coupling is the size of eQVzz/h, for the isotope's tabulated quadrupole moment Q (Stone, IAEA, INDC(NDS)-0833, 2021). A site's number counts its element's sites in the structure's order.", "The remaining notes are on the crystal's structure and ground state.", "The gap of a halide in r²SCAN+rVV10 is typically 25 to 35% too narrow, by our tests."], "caution": "Some of these results are doubtful; see the notes after them.", "structure": {"cell": {"a": 5.362, "b": 5.638, "c": 28.581}, "sites": [["Cs", "2a", 0, 0, 0], ["Cs", "4i", 0, 0, 0.1807], ["Ca", "4i", 0, 0, 0.4053], ["Br", "4i", 0, 0, 0.3052], ["Br", "4j", 0.5, 0, 0.0915], ["Cl", "2c", 0.5, 0.5, 0], ["Cl", "4j", 0.5, 0, 0.407]], "relaxed_in": "r²SCAN+rVV10", "starting_structure": "a calculated one from the Alexandria database"}, "values": {"sites": {"Cs1": {"Vzz_1e21_V_per_m2": -1.15, "asymmetry": 0.93, "isotope": "133Cs", "quadrupole_coupling_size_MHz": 0.095, "highest_NQR_line_MHz": 0.019}, "Cs2": {"Vzz_1e21_V_per_m2": -1.91, "asymmetry": 0.03, "isotope": "133Cs", "quadrupole_coupling_size_MHz": 0.158, "highest_NQR_line_MHz": 0.034}, "Ca": {"Vzz_1e21_V_per_m2": 0.84, "asymmetry": 0.38, "isotope": "43Ca", "quadrupole_coupling_size_MHz": 0.832, "highest_NQR_line_MHz": 0.176}, "Br1": {"Vzz_1e21_V_per_m2": 3.2, "asymmetry": 0.43, "isotope": "79Br", "quadrupole_coupling_size_MHz": 23.9, "highest_NQR_line_MHz": 12.3}, "Br2": {"Vzz_1e21_V_per_m2": 6.82, "asymmetry": 0.13, "isotope": "79Br", "quadrupole_coupling_size_MHz": 50.9, "highest_NQR_line_MHz": 25.5}, "Cl1": {"Vzz_1e21_V_per_m2": 3.61, "asymmetry": 0.1, "Vzz_axis": "along c (towards a neighbouring Ca)", "isotope": "35Cl", "quadrupole_coupling_size_MHz": 7.13, "highest_NQR_line_MHz": 3.57}, "Cl2": {"Vzz_1e21_V_per_m2": 3.25, "asymmetry": 0.33, "Vzz_axis": "along a (towards a neighbouring Ca)", "isotope": "35Cl", "quadrupole_coupling_size_MHz": 6.42, "highest_NQR_line_MHz": 3.26}}}, "ground_state": {"method": "r²SCAN+rVV10", "program": "dft", "energy_above_hull_meV_per_atom": 8, "magnetic_order": "none"}, "notes_on_the_results": {"notes": ["By Löwdin's projections, Cl1's p orbital along the axis of Vzz holds 1.81 electrons, and the two across it 1.87 each on average; Cl2's p orbital along the axis of Vzz holds 1.81 electrons, and the two across it 1.86 each on average. These counts move charge from anions to cations, so they compare only between sites with like neighbours, and to about 0.03 electron. In our tests an imbalance of under 0.2 electron followed the gradient poorly.", "Where the asymmetry is near 1, Vzz's sign and axis say little."]}, "run_times": {"this_property": ["r²SCAN+rVV10 single point with electric field gradients (12 atoms, 96 k-points): 55 s on 4 vCPUs (Intel Xeon).", "r²SCAN+rVV10 single point (12 atoms, 96 k-points): 59 s on 4 vCPUs (Intel Xeon).", "Together these used 7.6 vCPU-minutes."]}}